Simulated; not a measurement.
{"formula": "Mn2CrO5", "space_group": "P2/c", "property": "refractive index and optical absorption", "method": {"name": "r²SCAN+U by independent particles, moved to HSE06's gap, without excitons, local fields, phonons or spin–orbit coupling", "program": "dft", "known_error": "We have no test on magnets, and in our tests on 54 other crystals with direct gaps over 1.2 eV, it missed the refractive index measured below the gap by 3% on average."}, "notes": ["HSE06 can hold up moments and open a false gap in a compound that is really a metal, as many with one d electron or a mixed valence are.", "The onsets share the error of HSE06's gap. In our tests on 44 magnetic insulators of 3d metals, HSE06 missed the measured gap, mostly an edge of absorption, by 0.7 eV on average, and was usually too wide.", "Coordinates of k are in the reciprocal axes of the conventional cell.", "The remaining notes are on the crystal's structure and ground state.", "In our tests on oxides, the gap in r²SCAN with a U missed measured ones by 0.5 eV on average, and was about as often too wide as too narrow.", "r²SCAN+U can choose the wrong magnetic order, or give one to a crystal that really has none."], "caution": "Some of these results are doubtful; see the notes after them.", "values": {"refractive_index_at_long_wavelengths": 2.68, "electronic_permittivity": 7.16, "refractive_index_at_589_nm": 3.32, "refractive_index_at_589_nm_by_polarisation": {"at 6° from c": 3.13, "nearly perpendicular to the bc plane": 3.27, "along b": 3.56}, "birefringence_at_long_wavelengths": 0.16, "birefringence_at_589_nm": 0.426, "abbe_number": null, "onset_of_direct_absorption_at_1_per_μm_eV": 1.87, "onset_above_band_gap_eV": 0.13, "onset_of_direct_absorption_at_10_per_μm_eV": 2.09, "direct_absorption_at_589_nm_per_μm": 11, "efficiency_of_an_ideal_solar_cell_0.5_μm_thick_by_direct_absorption_percent": 23.7}, "structure": {"cell": {"a": 6.985, "b": 4.961, "c": 9.827, "beta": 110.12}, "sites": [["Mn", "4g", 0.1504, 0.2308, 0.3867], ["Mn", "4g", 0.3388, 0.2359, 0.1282], ["Cr", "4g", 0.2528, 0.2719, 0.7538], ["O", "2e", 0, 0.524, 0.25], ["O", "2f", 0.5, 0.9273, 0.25], ["O", "4g", 0.1159, 0.0597, 0.1576], ["O", "4g", 0.2214, 0.4372, 0.5688], ["O", "4g", 0.2883, 0.096, 0.9441], ["O", "4g", 0.3861, 0.3794, 0.328]], "relaxed_in": "r²SCAN+U (U = 1.7 eV on Mn and 1 eV on Cr)", "starting_structure": "a calculated one from the Open Quantum Materials Database"}, "ground_state": {"method": "r²SCAN+U", "program": "dft", "energy_above_hull_meV_per_atom": 42, "magnetic_order": "ferromagnetic"}, "notes_on_the_results": {"notes": ["Every transition is moved up by 1.24 eV, which makes the least direct gap 1.83 eV, as in HSE06. The band gap in HSE06 is 1.74 eV, and without phonons nothing is absorbed between the two.", "The transition across r²SCAN+U's least direct gap, at a point near k = (0, 0.05, 0), is weak: its Kane energy 2|p|²/m is 0.02 eV, as a mean over polarisations. The first transition at that point whose mean Kane energy is 1 eV or more lies 2.80 eV higher.", "Some polarisation reaches 1 per μm at 1.84 eV, and at 1.92 eV all of them do, a spread of 0.08 eV. The first polarisation lies at 5° from c and the last nearly perpendicular to the bc plane, 89° apart.", "Up to 9 eV, the mean ε₂, smoothed, has peaks of 4.7 at 2.4 eV, 6.5 at 3.1 eV and 6.2 at 5.4 eV.", "Light of 589 nm lies above the direct gap, so the index there is the real part of a complex one, which we haven't tested and which can change fast with the wavelength. The mean index doesn't rise from 656 nm to 486, where it is 3.32 and 2.77, so it has no Abbe number.", "Sunlight (AM1.5G) offers 21.4 mA/cm² above the band gap of 1.74 eV, of which a film 500 nm thick on a mirror, with no reflection at its front, absorbs 18.0 by direct transitions. With only the radiative loss of a perfect absorber with that gap, a film's efficiency would be 23.7%. That is as uncertain as the absorption near the edge.", "The shift exceeds the gap that it corrects, so the strength of the absorption near the edge is uncertain. Where that absorption is strong, the index is uncertain too, even at long wavelengths. In a magnet one shift for all transitions is crude, and those within an ion's own shell, which colour many such crystals, are missing.", "The remaining notes are on the crystal's structure and ground state.", "The crystal's relaxation began in space group C2/c with 16 atoms in the primitive cell, and didn't keep that symmetry.", "The gap depends on the magnetic order: on the k-points of the final runs in r²SCAN+U, an order with opposed spins at +10.2 meV per Mn or Cr atom has a gap about 0.5 eV wider than the given order's."]}, "run_times": {"this_property": ["HSE06 single point with band energies (32 atoms, 30 k-points, bands at 8 k-points, spin-polarised): 99 s on 16 vCPUs (AMD EPYC).", "r²SCAN+U single point with independent-particle optics, 2 runs (32 atoms, 120 k-points, spin-polarised): 92 s (1 k-point for the optics, 99 empty bands) and 33 min (138 empty bands) on 16 vCPUs (AMD EPYC).", "Together these used 9.6 vCPU-hours."]}}